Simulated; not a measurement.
{"formula": "Sc2GeTe4", "space_group": "C2/m", "property": "band gap", "method": {"name": "HSE06, without phonons or spin–orbit coupling, but for the values that name the coupling", "program": "dft"}, "notes": ["HSE06's band edges were sought on its k-mesh, at points where the ground state's bands lie at or near their edges, and where its own levels pointed to a narrower gap. So a place that symmetry doesn't fix is usually taken from those bands, and is only rough.", "The change that spin–orbit coupling makes to the gap is from HSE06 made self-consistent with it.", "In our tests on 16 gaps under 4 eV, HSE06 with the coupling was 0.2 eV narrower than measured on average, and it can be 1 eV narrower in an ionic crystal.", "Coordinates of k are in the reciprocal axes of the conventional cell."], "values": {"band_gap_eV": 0.8, "gap_type": "indirect", "valence_top_at": "near k = (1, 0.04, 0)", "conduction_bottom_at": "zone-boundary point k = (0.5, 0.5, −0.5)", "least_direct_gap_eV": 1.24, "least_direct_gap_at": "Γ", "band_gap_with_spin_orbit_eV": 0.66, "least_direct_gap_with_spin_orbit_eV": 1.03}, "structure": {"cell": {"a": 15.413, "b": 4.14, "c": 7.206, "beta": 116.28}, "sites": [["Sc", "4i", 0.2593, 0, 0.278], ["Ge", "2a", 0, 0, 0], ["Te", "4i", 0.121, 0, 0.4558], ["Te", "4i", 0.3653, 0, 0.0246]], "relaxed_in": "r²SCAN+rVV10", "starting_structure": "a calculated one from the Alexandria database"}, "ground_state": {"method": "r²SCAN+rVV10", "program": "dft", "energy_above_hull_meV_per_atom": 52, "band_gap_eV": 0.46, "band_gap_with_spin_orbit_eV": 0.34, "magnetic_order": "none"}, "notes_on_the_results": {"on_the_method": {"known_error": "In our tests on 27 semiconductors to which it gave under 1 eV, HSE06 missed the measured gap by 0.2 eV on average."}}, "run_times": {"this_property": ["HSE06 single point with band energies, 2 runs (7 atoms): 17 s (16 k-points, bands at 1 k-point) and 80 s (80 k-points, bands at 6 k-points) on 16 vCPUs (AMD EPYC).", "HSE06+SOC single point with band energies (7 atoms, 16 k-points, bands at 1 k-point): 2.2 min on 16 vCPUs (AMD EPYC).", "Together these used 61 vCPU-minutes."]}}